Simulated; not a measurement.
{"formula": "La2Ni2Al", "space_group": "P4/mbm", "property": "Bader charges", "method": {"name": "r²SCAN, with Bader's analysis of the density", "program": "our DFT code", "known_error": "In our tests on over 100 crystals, our DFT code's and VASP's mean charges of an element differed by 0.01 e in the median, and by about 0.3 e at most, in perchlorates, where our DFT code's match a calculation with all the electrons."}, "notes": ["A Bader charge is not an oxidation state: in a salt it's usually smaller, and in an alloy it also counts how the atoms share the space.", "Our own script averages the atoms' charges, and gives any maximum of the density on a bond between two like atoms of a non-metal or metalloid to those atoms.", "Electrons between the atoms, as in an electride, count as an atom's unless the density has a maximum there."], "structure": {"cell": {"a": 7.354, "c": 3.942}, "sites": [["La", "4g", 0.1803, 0.6803, 0], ["Ni", "4h", 0.3772, 0.8772, 0.5], ["Al", "2b", 0, 0, 0.5]], "relaxed_in": "r²SCAN", "starting_structure": "a calculated one from the Alexandria database"}, "values": {"mean_charges_e": {"La": 1.2, "Ni": -1.03, "Al": -0.34}, "mean_basin_volumes_Å3": {"La": 22.2, "Ni": 19.5, "Al": 23.0}}, "ground_state": {"method": "r²SCAN", "program": "our DFT code", "energy_above_hull_meV_per_atom": 73, "magnetic_order": "none"}, "notes_on_the_results": {"notes": ["The remaining notes are on the crystal's structure and ground state.", "Another structure of this formula, one built by analogy in space group Immm, lies 48 meV per atom below the crystal."]}, "run_times": {"this_property": ["Our DFT code, r²SCAN single point with Bader charges (10 atoms, 400 k-points): 50 s on 4 vCPUs (Intel Xeon)."]}}